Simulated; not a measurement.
{"formula": "BaRhInSn", "space_group": "R3m", "property": "Bader charges", "method": {"name": "r²SCAN, with Bader's analysis of the density", "program": "our DFT code", "known_error": "In our tests on over 100 crystals, our DFT code's and VASP's mean charges of an element differed by 0.01 e in the median, and by about 0.3 e at most, in perchlorates, where our DFT code's match a calculation with all the electrons."}, "notes": ["A Bader charge is not an oxidation state: in a salt it's usually smaller, and in an alloy it also counts how the atoms share the space.", "Our own script averages the atoms' charges, and gives any maximum of the density on a bond between two like atoms of a non-metal or metalloid to those atoms.", "Electrons between the atoms, as in an electride, count as an atom's unless the density has a maximum there.", "The values leave out spin–orbit coupling."], "values": {"mean_charges_e": {"Ba": 1.22, "Rh": -1.01, "In": -0.05, "Sn": -0.16}, "mean_basin_volumes_Å3": {"Ba": 30.6, "Rh": 25.9, "In": 28.7, "Sn": 28.5}}, "structure": {"cell": {"a": 4.621, "c": 18.451}, "sites": [["Ba", "3a", 0, 0, 0], ["Rh", "3a", 0, 0, 0.1777], ["In", "3a", 0, 0, 0.7965], ["Sn", "3a", 0, 0, 0.5419]], "relaxed_in": "r²SCAN", "starting_structure": "a calculated one from the Alexandria database"}, "ground_state": {"method": "r²SCAN", "program": "our DFT code", "energy_above_hull_meV_per_atom": 125, "magnetic_order": "none"}, "run_times": {"this_property": ["Our DFT code, r²SCAN single point with Bader charges (4 atoms, 2,048 k-points): 55 s on 4 vCPUs (Intel Xeon)."]}}